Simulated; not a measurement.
{"formula": "Tl2Cu2NpS4", "space_group": "C2/m", "property": "Bader charges", "method": {"name": "r²SCAN, with Bader's analysis of the density", "program": "our DFT code", "known_error": "In our tests on over 100 crystals, our DFT code's and VASP's mean charges of an element differed by 0.01 e in the median, and by about 0.3 e at most, in perchlorates, where our DFT code's match a calculation with all the electrons."}, "notes": ["Sites are numbered by element in the order of the structure's list, and are given only where an element's atoms differ by 0.05 e or more.", "A Bader charge is not an oxidation state: in a salt it's usually smaller, and in an alloy it also counts how the atoms share the space.", "Our own script averages the atoms' charges, and gives any maximum of the density on a bond between two like atoms of a non-metal or metalloid to those atoms.", "The values leave out spin–orbit coupling.", "The remaining notes are on the crystal's structure and ground state.", "A partly filled 5f shell has several states in r²SCAN, and a calculation can end in one that is up to 0.1 eV per atom above the lowest, with another gap and another ranking of the magnetic orders.", "The ground state's moments on neptunium are the spins alone, without the orbital moments that spin–orbit coupling brings. The real moments on neptunium, and their order, may be quite different, or they may vanish.", "r²SCAN puts the filled 5f levels of neptunium too high and the empty ones too low, so the real gap may be much wider than r²SCAN's.", "r²SCAN can choose the wrong magnetic order, or give one to a crystal that really has none."], "caution": "The crystal's structure or ground state is in some doubt; see the notes after the results.", "structure": {"cell": {"a": 14.276, "b": 3.944, "c": 7.688, "beta": 109.43}, "sites": [["Tl", "4i", 0.1401, 0, 0.5725], ["Cu", "4i", 0.3176, 0, 0.0128], ["Np", "2a", 0, 0, 0], ["S", "4i", 0.1988, 0, 0.1675], ["S", "4i", 0.476, 0, 0.2264]], "relaxed_in": "r²SCAN", "starting_structure": "a calculated one from the Alexandria database"}, "values": {"mean_charges_e": {"Tl": 0.62, "Cu": 0.48, "Np": 1.96, "S": -1.04}, "charges_of_unlike_sites_e": {"S1": -1.01, "S2": -1.07}, "mean_basin_volumes_Å3": {"Tl": 29.7, "Cu": 12.6, "Np": 18.8, "S": 25.2}}, "ground_state": {"method": "r²SCAN", "program": "our DFT code", "energy_above_hull_meV_per_atom": 0, "magnetic_order": "ferromagnetic", "kind_of_order_is_decided_in_this_method": false}, "notes_on_the_results": {"notes": ["The remaining notes are on the crystal's structure and ground state.", "The magnetic order is undecided, since the lowest states are too close to rank with confidence.", "The gap depends on the order: in r²SCAN and on the same k-points, another state, with opposed spins and no net moment, has a gap that is 0.05 eV wider."]}, "run_times": {"this_property": ["Our DFT code, r²SCAN single point with Bader charges (9 atoms, 240 k-points, spin-polarised): 81 s on 16 vCPUs (Intel Xeon)."]}}